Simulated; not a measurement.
{"formula": "CaSnSeS", "space_group": "Pmm2", "property": "Raman spectrum", "method": {"name": "harmonic modes at Γ, from force constants by displacements in r²SCAN+rVV10, and Born charges and Raman tensors by perturbation theory in r²SCAN, with Placzek's formula for a powder's areas at 532 nm and 300 K, off resonance", "program": "The DFT code, with our own scripts for the modes, their symmetries and their areas", "known_error": "In our tests on 40 insulators, half of 110 measured Raman lines were met within 1.4%, and nine in ten within 7%."}, "notes": ["Strongest means of largest area. Widths aren't calculated, and a narrow line may stand taller.", "Only a few kinds of bond are examined in naming a mode's motion, so it may also stretch others.", "Stability away from Γ wasn't calculated.", "The remaining notes are on the crystal's structure and ground state.", "With spin–orbit coupling a gap in r²SCAN+rVV10 is usually too narrow, so it needn't be nearer the real one than the gap without."], "caution": "Some of these results are doubtful; see the notes after them.", "values": {"lines_allowed_by_symmetry": 9, "strongest_line_cm-1": null, "strongest_line_percent_of_area": null, "strongest_line_efficiency_1e-9_per_cm_per_sr": null, "total_efficiency_1e-9_per_cm_per_sr": null, "lines": [{"frequency_cm-1": 54, "symmetry": "B1", "area_percent_of_strongest": null, "kinetic_energy_and_motion": "Sn 56%, Se 21%; stretches Sn–S"}, {"frequency_cm-1": 65, "symmetry": "B2", "area_percent_of_strongest": null, "kinetic_energy_and_motion": "Se 62%, Sn 37%"}, {"frequency_cm-1": 70, "symmetry": "A1", "area_percent_of_strongest": null, "kinetic_energy_and_motion": "Sn 41%, Se 38%, Ca 17%"}, {"frequency_cm-1": 88, "symmetry": "B1", "area_percent_of_strongest": null, "kinetic_energy_and_motion": "S 76%, Se 19%; stretches Sn–S"}, {"frequency_cm-1": 117, "symmetry": "B2", "area_percent_of_strongest": null, "kinetic_energy_and_motion": "Ca 62%, Sn 17%"}, {"frequency_cm-1": 131, "symmetry": "A1", "area_percent_of_strongest": null, "kinetic_energy_and_motion": "S 83%, Sn 15%; stretches Sn–S"}, {"frequency_cm-1": 194, "symmetry": "B2", "area_percent_of_strongest": null, "kinetic_energy_and_motion": "S 74%, Ca 24%"}, {"frequency_cm-1": 200, "symmetry": "B1", "area_percent_of_strongest": null, "kinetic_energy_and_motion": "Ca 69%, Se 31%; stretches Ca–Se"}, {"frequency_cm-1": 201, "symmetry": "A1", "area_percent_of_strongest": null, "kinetic_energy_and_motion": "Ca 68%, Se 31%; stretches Ca–Se"}], "optical_modes_by_where_symmetry_allows_them": {"Raman and infrared": "3A1 + 3B1 + 3B2"}, "mean_electronic_permittivity": null}, "structure": {"cell": {"a": 4.124, "b": 5.866, "c": 4.182}, "sites": [["Ca", "1a", 0, 0, 0], ["Sn", "1d", 0.5, 0.5, 0.4677], ["Se", "1c", 0.5, 0, 0.497], ["S", "1b", 0, 0.5, 0.033]], "relaxed_in": "r²SCAN+rVV10", "starting_structure": "a calculated one from the Alexandria database"}, "ground_state": {"method": "r²SCAN+rVV10", "program": "dft", "energy_above_hull_meV_per_atom": 82, "magnetic_order": "none"}, "notes_on_the_results": {"notes": ["In r²SCAN+rVV10 the crystal has almost no gap, so any laser would be in resonance.", "In r²SCAN+rVV10 the least direct gap is only 0.18 eV, under our limit of 0.3 eV, below which the response to a field may not be converged.", "In r²SCAN+rVV10 the least direct gap is only 0.18 eV, under our limit of 0.7 eV, below which a response of third order depends strongly on the gap, and may not be converged. So the lines' areas, the permittivity and any longitudinal frequency are unsettled, and nothing that rests on them counts as a value.", "By the unsettled areas, the line of largest area, at 54 cm⁻¹ and of symmetry B1, has an efficiency of 269663 × 10⁻⁹ per cm and steradian, and 32% of the area of all the transverse lines. Together, they have 838399 × 10⁻⁹ per cm and steradian.", "The line at 70 cm⁻¹ is 97% as strong as the strongest, so a small error could make them change places.", "In the vibration at 54 cm⁻¹, with the largest move of an atom taken as 0.1 Å, the first-order changes of length include −0.14 to +0.14 Å for Sn–S (2.75 to 3.14 Å long, and changing most at 2.75).", "With a least direct gap of only 0.18 eV in r²SCAN+rVV10, the Raman strengths are rough, and in our test a gap of 1.2 eV gave ZnO the wrong strongest line. They grow fast as a gap narrows, so any error in the gap shows in them, and a laser of 2.33 eV that is near the real gap, or above it, gives other strengths, by resonance.", "Polar modes are given at their transverse frequencies, with only the Raman area that is scattered within about 15 cm⁻¹ of those. Their longitudinal and oblique waves scatter at other frequencies, up to 239 cm⁻¹, and are left out of the lines, the total and the shares.", "Spin–orbit coupling, which this spectrum leaves out, closes the crystal's calculated gap, and if it closes the real one these values don't hold.", "The remaining notes are on the crystal's structure and ground state.", "In r²SCAN+rVV10, a gap as narrow as this crystal's is often half the real one, or less."]}, "run_times": {"this_property": ["r²SCAN+rVV10 finite-difference Γ-point phonons with their ground state, 2 runs (4 atoms): 74 s (392 k-points) and 3.4 min (1,400 k-points) on 16 vCPUs (Intel Xeon).", "r²SCAN DFPT permittivity and Born charges with their ground state (4 atoms, 392 k-points, further k-points of its own for the field's response): 98 s on 16 vCPUs (Intel Xeon).", "r²SCAN DFPT Raman tensors and χ⁽²⁾ with their ground state (4 atoms, 144 k-points, 2,805-point k-mesh for the density and further k-points of its own for the field's response): 22 min on 16 vCPUs (Intel Xeon).", "Together these used 7.6 vCPU-hours."]}}